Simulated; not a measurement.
{"formula": "Fr2ThF6", "space_group": "Immm", "property": "band gap", "method": {"name": "HSE06, without phonons or spin–orbit coupling, but for the values that name the coupling", "program": "dft"}, "notes": ["The change that spin–orbit coupling makes to the gap is from HSE06 made self-consistent with it.", "Coordinates of k are in the reciprocal axes of the conventional cell.", "The remaining notes are on the crystal's structure and ground state.", "Nearly all the compounds of Fr from which the hull is built are copies of like elements' compounds, so a missing competing phase is likelier than usual."], "values": {"band_gap_eV": 7.93, "gap_type": "indirect", "valence_top_at": "zone-boundary point k = (0.5, 0, 0.5)", "conduction_bottom_at": "Γ", "least_direct_gap_eV": 8.16, "least_direct_gap_at": "Γ", "band_gap_with_spin_orbit_eV": 7.62, "least_direct_gap_with_spin_orbit_eV": 7.94}, "structure": {"cell": {"a": 4.225, "b": 7.08, "c": 13.698}, "sites": [["Fr", "4i", 0, 0, 0.3336], ["Th", "2a", 0, 0, 0], ["F", "4h", 0, 0.3241, 0.5], ["F", "8l", 0, 0.198, 0.1302]], "relaxed_in": "r²SCAN", "starting_structure": "a guess, made by putting other elements into another crystal's structure, with its cell estimated from like compounds, by learned potentials and a fit to DFT's volumes"}, "ground_state": {"method": "r²SCAN", "program": "dft", "energy_above_hull_meV_per_atom": 15, "band_gap_eV": 6.73, "band_gap_with_spin_orbit_eV": 6.53, "magnetic_order": "none"}, "notes_on_the_results": {"notes": ["The remaining notes are on the crystal's structure and ground state.", "The crystal lies 15 meV per atom above another structure of this formula, one built by analogy with a form of Rb₂ThF₆, in space group P-62m."], "on_the_method": {"known_error": "In our tests on 19 halides to which it gave over 6 eV, HSE06 was 2 eV narrower than the measured gap on average."}}, "run_times": {"this_property": ["HSE06 single point with band energies, 2 runs (9 atoms): 7 s (36 k-points, bands at 3 k-points) and 8 s (16 k-points, bands at 1 k-point) on 16 vCPUs.", "HSE06+SOC single point with band energies (9 atoms, 16 k-points, bands at 1 k-point): 99 s on 32 vCPUs (Intel Xeon).", "Together these used 57 vCPU-minutes."]}}